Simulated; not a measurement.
{"formula": "Fe4N", "space_group": "Pm-3m", "property": "relaxed structure and ground state", "method": {"name": "PBE", "program": "dft", "in_general": "The crystal is relaxed with density functional theory in a plane-wave PAW code, using PBE, a GGA functional, with spin. DFT starts from a learned potential's guess (PET-MAD or PET-OMat) where that lies near the starting structure, and from the starting structure too where the guess goes far. A few collinear magnetic orders are tried wherever a moment survives, and the relaxation keeps the starting symmetry unless such an order lowers it. All this is at 0 K, for perfectly ordered crystals, without zero-point energy, spin–orbit coupling, a Hubbard U or long-range dispersion forces.", "caveats": ["This is the accepted structure, with N in an octahedron of Fe. It has also been described in P-43m."]}, "structure": {"cell": {"a": 3.79}, "sites": [["Fe", "1a", 0, 0, 0], ["Fe", "3c", 0, 0.5, 0.5], ["N", "1b", 0.5, 0.5, 0.5]], "relaxed_in": "PBE", "starting_structure": "a calculated one from the Alexandria database", "before_relaxation": {"space_group": "Pm-3m", "cell": {"a": 3.793}, "sites": [["Fe", "1a", 0, 0, 0], ["Fe", "3c", 0, 0.5, 0.5], ["N", "1b", 0.5, 0.5, 0.5]]}}, "values": {"volume_Å3_per_atom": 10.89, "density_g_per_cm3": 7.24, "formation_energy_eV_per_atom": -0.032, "band_gap_eV": 0.0, "magnetic_order": "ferromagnetic", "net_spin_moment_μB_per_formula_unit": 9.97, "largest_atomic_spin_moment_μB": 2.99}, "notes_on_the_results": {"notes": ["Relaxed Fe₄N: space group Pm-3m, 5 atoms in the primitive cell, 10.89 Å³ per atom, 7.24 g/cm³", "Neighbours: Fe1 has 12 Fe at 2.68 Å [cuboctahedron]. Fe2 has 2 N at 1.89 Å (180° apart) and 12 Fe at 2.68 Å. N has 6 Fe at 1.89 Å [NFe₆ octahedron].", "Formation energy: −0.032 eV per atom, from ferromagnetic bcc Fe (space group Im-3m) and N₂ molecules.", "Magnetism: ferromagnetic, with a net moment of 9.97 μB per formula unit (μ₀M = 2.134 T). The pairs that N bridges at over 140° are Fe–N–Fe at 3.79 Å (180°). The moments within atomic spheres, whose radii are about 0.4 of each atom's shortest bond and so grow with it, are Fe1 2.99, Fe2 2.17, N 0.04 μB.", "This is the lowest state found from 16 collinear starts. On the structure relaxed from parallel spins, rougher runs with fewer k-points give the states these energies in meV per Fe, by the share of pairs that are opposed: parallel, 0; 1/3 of Fe1–Fe2 at 2.68 Å, 2/3 of Fe2–Fe2 at 2.68 Å and 1/3 of bridged Fe2–Fe2 at 3.79 Å, +46; 1/3 of Fe1–Fe2 at 2.68 Å, 1/3 of Fe2–Fe2 at 2.68 Å and 1/3 of bridged Fe2–Fe2 at 3.79 Å, +62; half of Fe1–Fe2 at 2.68 Å, half of Fe2–Fe2 at 2.68 Å and all of bridged Fe2–Fe2 at 3.79 Å, +150. With each relaxed and with the full k-points, the best other state lies 18.0 meV per Fe higher. The best other state turns over less often than the simplest orders do, as with two layers up and two down, or unevenly, as with one spin in four. The lowest of those simplest orders lies at +171 meV per Fe in the rougher runs. The list leaves out further states, from +65 up.", "Band gap (PBE): none, so it is a metal. The density of states at the Fermi level, averaged over about 0.1 eV, is 0.87 per eV per atom. Its spin polarisation is 56%, in favour of the minority spin."]}, "run_times": {"this_calculation": ["The learned potential PET-OMat, first guess at the structure, which DFT may not use (5 atoms): 9 s on 4 vCPUs (AMD EPYC).", "PBE single point, 23 runs: from 3 s (5 atoms, 256 k-points, spin-polarised) to 23 s (10 atoms, 1,024 k-points, spin-polarised) on 4 vCPUs, summing to 2.7 min.", "PBE relaxation (5 atoms, 686 k-points, spin-polarised, 6 steps): 58 s on 4 vCPUs (Intel Xeon).", "PBE relaxation (10 atoms, 384 k-points, spin-polarised, 6 steps): 17 s on 16 vCPUs (Intel Xeon).", "PBE single point, 2 runs (10 atoms, 432 k-points, spin-polarised, light settings): 85 s to 1.8 min each on 4 vCPUs (AMD EPYC).", "PBE relaxation (5 atoms, 686 k-points, spin-polarised, 8 steps): 80 s on 4 vCPUs (AMD EPYC).", "PBE single point with band energies (5 atoms, 2,048 k-points, bands at 140 k-points, spin-polarised): 9 s on 4 vCPUs (AMD EPYC).", "Together these used 39 vCPU-minutes."]}}